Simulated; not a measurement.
{"formula": "V12CoSn3", "space_group": "Pmmm", "property": "Bader charges", "method": {"name": "r²SCAN, with Bader's analysis of the density", "program": "our DFT code", "known_error": "In our tests on over 100 crystals, our DFT code's and VASP's mean charges of an element differed by 0.01 e in the median, and by about 0.3 e at most, in perchlorates, where our DFT code's match a calculation with all the electrons."}, "notes": ["A Bader charge is not an oxidation state: in a salt it's usually smaller, and in an alloy it also counts how the atoms share the space.", "Our own script averages the atoms' charges, and gives any maximum of the density on a bond between two like atoms of a non-metal or metalloid to those atoms.", "Electrons between the atoms, as in an electride, count as an atom's unless the density has a maximum there.", "The values leave out spin–orbit coupling.", "The remaining notes are on the crystal's structure and ground state.", "r²SCAN puts the magnetic metals Cr, Fe and Co too low in energy beside many of their compounds, so one that has been made can seem unstable, most of all where that element is among its competing phases.", "r²SCAN can give a metal moments that are too large, or that the real one lacks, and can choose the wrong order."], "caution": "The crystal's structure or ground state is in some doubt; see the notes after the results.", "structure": {"cell": {"a": 4.907, "b": 4.887, "c": 9.772}, "sites": [["V", "2m", 0, 0.2658, 0], ["V", "2n", 0, 0.2465, 0.5], ["V", "2s", 0.5, 0, 0.1131], ["V", "2s", 0.5, 0, 0.3676], ["V", "4x", 0.2588, 0.5, 0.2335], ["Co", "1f", 0.5, 0.5, 0], ["Sn", "1h", 0.5, 0.5, 0.5], ["Sn", "2q", 0, 0, 0.2471]], "relaxed_in": "r²SCAN", "starting_structure": "a guess, made by putting other elements into a known structure and scaling its cell"}, "values": {"mean_charges_e": {"V": 0.42, "Co": -1.29, "Sn": -1.24}, "mean_basin_volumes_Å3": {"V": 12.6, "Co": 16.4, "Sn": 22.1}}, "ground_state": {"method": "r²SCAN", "program": "our DFT code", "energy_above_hull_meV_per_atom": 63, "magnetic_order": "antiferromagnetic"}, "notes_on_the_results": {"notes": ["The remaining notes are on the crystal's structure and ground state.", "In its magnetic order, a distortion shifts atoms by up to 0.02 Å, which is averaged out in the structure that is given."]}, "run_times": {"this_property": ["Our DFT code, r²SCAN single point with Bader charges (32 atoms, 192 k-points, spin-polarised): 3.8 min on 16 vCPUs (AMD EPYC)."]}}